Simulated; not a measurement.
{"formula": "RbF·H2O", "space_group": "Pnma", "property": "orbital make-up of the electronic states", "method": {"name": "r²SCAN, with Löwdin's projections of the states", "program": "our DFT code", "known_error": "In our tests on 61 crystals, our DFT code and VASP agreed within 0.05 eV on a centre and 1 point on a share nine times in ten, but another choice of orbitals often changes a share by 10 to 60% of itself, and typically moves a centre by 0.1 eV, or by 0.3 for an early metal's d and 0.7 for a metal's p."}, "notes": ["Our DFT code projects the states on free atoms' orbitals, made orthogonal by Löwdin's method, and our own script averages over energy, so counts and shares are approximate.", "A shell's centre is the mean energy of the middle 80% of its filled states, over all its element's atoms, and its marks are the means around their 10% and 90% points. Its count includes its share of the bonds, so a formally empty shell has one too.", "What a shell has below the lowest energy that is counted, as in the 2s bands of N, O and F, is left out, so its count can be short.", "Energies are from the valence-band top, and states are counted down to −12 eV, or −17 for Rb 4p. A shell may have gaps between its marks, so its centre is a mean and needn't be a level. Weight in a distant band can pull a mark far out, and the centre too.", "The shares of the highest filled and the lowest empty state are means over any states that are degenerate with them. Those within 0.3 eV can differ, since a flatter band nearby can outweigh that state.", "These states are calculated without spin–orbit coupling, which would split Rb 4p.", "The remaining notes are on the crystal's structure and ground state.", "The gap in r²SCAN is typically 20 to 30% too narrow, by our tests."], "caution": "Some of these results are doubtful; see the notes after them.", "values": {"filled_shells": {"Rb 4p": {"electrons_per_atom": 6.0, "centre_eV": -7.52, "lower_mark_eV": -7.6, "upper_mark_eV": -7.3}, "O 2p": {"electrons_per_atom": 5.1, "centre_eV": -2.06, "lower_mark_eV": -5.8, "upper_mark_eV": -0.1}, "H 1s": {"electrons_per_atom": 0.4, "centre_eV": -5.39, "lower_mark_eV": -6.3, "upper_mark_eV": -2.7}, "F 2p": {"electrons_per_atom": 5.8, "centre_eV": -0.82, "lower_mark_eV": -2.3, "upper_mark_eV": -0.5}}, "shares_within_0.3_eV_of_the_valence_band_top_percent": {"O 2p": 86, "F 2p": 12, "the rest": 2}, "shares_within_0.3_eV_of_the_conduction_band_bottom_percent": {"H 1s": 5, "O 2p": 1, "F 2p": 1, "the rest": 94}, "shares_of_the_highest_filled_state_percent": {"O 2p": 87, "F 2p": 11, "the rest": 2}, "shares_of_the_lowest_empty_state_percent": {"H 1s": 5, "the rest": 95}}, "structure": {"cell": {"a": 7.994, "b": 4.172, "c": 8.284}, "sites": [["Rb", "4c", 0.2406, 0.25, 0.0472], ["O", "4c", 0.4942, 0.25, 0.7977], ["H", "8d", 0.0325, 0.0621, 0.7647], ["F", "4c", 0.398, 0.25, 0.3595]], "relaxed_in": "r²SCAN", "starting_structure": "a calculated one from the Materials Project"}, "ground_state": {"method": "r²SCAN", "program": "our DFT code", "energy_above_hull_meV_per_atom": 0, "magnetic_order": "none"}, "notes_on_the_results": {"notes": ["The highest energy at which Rb 4p holds most of the states is −7.32 eV, and the next band begins 1.35 eV above that.", "The rest of the states lies in shells that aren't named, such as most elements' outer s, or in no orbital, as between the atoms. At the conduction-band bottom it is so large that the named shells are a poor description. Most metals' empty p shells aren't projected on, so their neighbours' counts and shares take in part of that weight."]}, "run_times": {"this_property": ["Our DFT code, r²SCAN single point with density of states (20 atoms, 72 k-points, 637-point k-mesh for the density of states): 10 s on 16 vCPUs (AMD EPYC)."]}}